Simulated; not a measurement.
{"formula": "FrMn5Se8", "space_group": "C2/m", "property": "electric field gradients and quadrupole couplings", "method": {"name": "r²SCAN", "program": "dft", "known_error": "In our tests on 74 crystals, none a known magnet or with a U, 83 quadrupole couplings lay typically 10% from the measured ones, but small ones can be far off, and in four salts with nearly degenerate d orbitals Fe's Mössbauer splittings were mostly 1.6 to 3 times too large."}, "notes": ["The gradients are for atoms at rest. Vzz is the tensor's principal value of largest size. A coupling is the size of eQVzz/h, for the isotope's tabulated quadrupole moment Q (Stone, IAEA, INDC(NDS)-0833, 2021). A site's number counts its element's sites in the structure's order.", "We haven't compared a gradient at Fr with measurement, so the known error doesn't cover it.", "The gradients are those of the magnetic state, whose order, uneven filling of the orbitals or slight distortion can give a site a gradient or an asymmetry that the structure's symmetry forbids. Where it makes a site's atoms differ, the largest is given. An NQR line leaves out the hyperfine field of that order, which would split it.", "The values leave out spin–orbit coupling.", "The remaining notes are on the crystal's structure and ground state.", "Nearly all the compounds of Fr from which the hull is built are copies of like elements' compounds, so a missing competing phase is likelier than usual.", "Without a U, r²SCAN can turn an insulating sulfide or selenide with moments into a metal, as r²SCAN did GaV₄S₈ in our tests, though most such metals had no gap in HSE06 either.", "r²SCAN can give a metal moments that are too large, or that the real one lacks, and can choose the wrong order.", "r²SCAN's large moments on Mn made several metals' volumes over 5% too large in our tests."], "caution": "Some of these results are doubtful; see the notes after them.", "structure": {"cell": {"a": 19.183, "b": 3.779, "c": 9.355, "beta": 104.74}, "sites": [["Fr", "2a", 0, 0, 0], ["Mn", "2d", 0, 0.5, 0.5], ["Mn", "4i", 0.1601, 0, 0.4843], ["Mn", "4i", 0.206, 0, 0.8395], ["Se", "4i", 0.0737, 0, 0.6556], ["Se", "4i", 0.2601, 0, 0.342], ["Se", "4i", 0.3312, 0, 0.0134], ["Se", "4i", 0.4135, 0, 0.6617]], "relaxed_in": "r²SCAN", "starting_structure": "a guess, made by putting other elements into another crystal's structure, with its cell estimated from like compounds, by learned potentials and a fit to DFT's volumes"}, "values": {"sites": {"Fr": {"Vzz_1e21_V_per_m2": 21.4, "asymmetry": 0.25}, "Mn1": {"Vzz_1e21_V_per_m2": -1.59, "asymmetry": 0.07, "Vzz_axis": "towards a neighbouring Se", "isotope": "55Mn", "quadrupole_coupling_size_MHz": 12.7, "highest_NQR_line_MHz": 3.8}, "Mn2": {"Vzz_1e21_V_per_m2": -0.71, "asymmetry": 0.53, "Vzz_axis": "along b", "isotope": "55Mn", "quadrupole_coupling_size_MHz": 5.66, "highest_NQR_line_MHz": 1.62}, "Mn3": {"Vzz_1e21_V_per_m2": 0.72, "asymmetry": 0.02, "Vzz_axis": "at 74° to its shortest bond (to Se)", "isotope": "55Mn", "quadrupole_coupling_size_MHz": 5.71, "highest_NQR_line_MHz": 1.71}, "Se1": {"Vzz_1e21_V_per_m2": 8.85, "asymmetry": 0.85}, "Se2": {"Vzz_1e21_V_per_m2": -9.55, "asymmetry": 0.11}, "Se3": {"Vzz_1e21_V_per_m2": -7.68, "asymmetry": 0.05}, "Se4": {"Vzz_1e21_V_per_m2": -8.5, "asymmetry": 0.41}}}, "ground_state": {"method": "r²SCAN", "program": "dft", "energy_above_hull_meV_per_atom": 22, "magnetic_order": "ferromagnetic"}, "notes_on_the_results": {"notes": ["At Mn3, a coarser mesh of k-points changes the gradient by 7%.", "By Löwdin's projections, Mn1's d orbitals hold 5.36 electrons, and dxy + dx²−y² − (dxz + dyz)/2 − dz² is 0.00, with z along the axis of Vzz; Mn2's d orbitals hold 5.35 electrons, and dxy + dx²−y² − (dxz + dyz)/2 − dz² is −0.02, with z along the axis of Vzz; Mn3's d orbitals hold 5.35 electrons, and dxy + dx²−y² − (dxz + dyz)/2 − dz² is 0.00, with z along the axis of Vzz. These counts move charge from anions to cations, so they compare only between sites with like neighbours, and to about 0.03 electron. A positive imbalance makes Vzz more positive, but uneven p orbitals, which aren't counted, often outweigh it.", "At Fr, Se1, Se2, Se3 and Se4, a coarser mesh of k-points may change the gradient by up to a quarter, or by 0.04 × 10²¹ V/m² where it is small.", "Where the asymmetry is near 1, Vzz's sign and axis say little."]}, "run_times": {"this_property": ["r²SCAN single point with electric field gradients, 2 runs (14 atoms, spin-polarised): 1.9 min (648 k-points) and 2.4 min (360 k-points) on 16 vCPUs.", "r²SCAN single point (14 atoms, 432 k-points, spin-polarised): 6.3 min on 16 vCPUs (Intel Xeon).", "Together these used 2.8 vCPU-hours."]}}